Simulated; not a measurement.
{"formula": "Zr2CoAs", "space_group": "Amm2", "property": "Bader charges", "method": {"name": "r²SCAN, with Bader's analysis of the density", "program": "our DFT code", "known_error": "In our tests on over 100 crystals, our DFT code's and VASP's mean charges of an element differed by 0.01 e in the median, and by about 0.3 e at most, in perchlorates, where our DFT code's match a calculation with all the electrons."}, "notes": ["A Bader charge is not an oxidation state: in a salt it's usually smaller, and in an alloy it also counts how the atoms share the space.", "Our own script averages the atoms' charges, and gives any maximum of the density on a bond between two like atoms of a non-metal or metalloid to those atoms.", "Electrons between the atoms, as in an electride, count as an atom's unless the density has a maximum there.", "The remaining notes are on the crystal's structure and ground state.", "r²SCAN puts the magnetic metals Cr, Fe and Co too low in energy beside many of their compounds, so one that has been made can seem unstable, most of all where that element is among its competing phases.", "r²SCAN can give a metal moments that are too large, or that the real one lacks, and can choose the wrong order."], "caution": "The crystal's structure or ground state is in some doubt; see the notes after the results.", "structure": {"cell": {"a": 3.804, "b": 3.721, "c": 10.063}, "sites": [["Zr", "2a", 0, 0, 0], ["Zr", "2b", 0.5, 0, 0.2891], ["Co", "2a", 0, 0, 0.7361], ["As", "2b", 0.5, 0, 0.5737]], "relaxed_in": "r²SCAN", "starting_structure": "a calculated one from the Alexandria database"}, "values": {"mean_charges_e": {"Zr": 1.42, "Co": -1.19, "As": -1.64}, "mean_basin_volumes_Å3": {"Zr": 15.2, "Co": 18.4, "As": 22.4}}, "ground_state": {"method": "r²SCAN", "program": "our DFT code", "energy_above_hull_meV_per_atom": 39, "magnetic_order": "antiferromagnetic"}, "notes_on_the_results": {"notes": ["The remaining notes are on the crystal's structure and ground state.", "Another structure of this formula, one built by analogy with a form of Zr₂CoP, in space group P2_1/m, lies 17 meV per atom below the crystal.", "In its magnetic order, a distortion strains the crystal by up to 0.2%, which is averaged out in the structure that is given."]}, "run_times": {"this_property": ["Our DFT code, r²SCAN single point with Bader charges (8 atoms, 640 k-points, spin-polarised): 55 s on 16 vCPUs (AMD EPYC)."]}}